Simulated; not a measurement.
{"formula": "Ca2Bi", "space_group": "I4/mmm", "property": "effective masses", "method": {"name": "r²SCAN+rVV10 without spin–orbit coupling or phonons, as the bare bands' conductivity masses, averaged over each edge's carriers at 300 K", "program": "The DFT code and BoltzTraP2 26.3.1"}, "notes": ["A carrier's mass is the harmonic mean over directions.", "The distance to the next band is the least at one k-point, among the states within 0.1 eV of the edge.", "Coordinates of k are in the reciprocal axes of the conventional cell.", "The remaining notes are on the crystal's structure and ground state.", "The ground state's two gaps alone don't show whether spin–orbit coupling has inverted the bands.", "Without spin–orbit coupling, the gap in r²SCAN+rVV10 of a compound of Pb, Bi or Po can be far wider than the real one, as it is in PbTe and Bi₂Te₃."], "caution": "Some of these results are doubtful; see the notes after them.", "values": {"electron_mass_mₑ": 0.78, "electron_masses_by_direction_mₑ": {"in the ab plane": 0.56, "along c": 3.5}, "electron_density_of_states_mass_mₑ": 1.3, "effective_density_of_conduction_states_at_300_K_per_cm3": 3.8e+19, "conduction_bottom_at": "zone-boundary point k = (0.5, 0.5, 0.5)", "distance_to_the_next_conduction_band_eV": 0.3, "hole_mass_mₑ": 1.4, "hole_masses_by_direction_mₑ": {"in the ab plane": 1.3, "along c": 1.9}, "hole_density_of_states_mass_mₑ": 3.0, "effective_density_of_valence_states_at_300_K_per_cm3": 1.3e+20, "valence_top_at": "near k = (0.34, 0.34, 1)", "distance_to_the_next_valence_band_eV": 1.52}, "structure": {"cell": {"a": 4.813, "c": 16.887}, "sites": [["Ca", "4c", 0, 0.5, 0], ["Ca", "4e", 0, 0, 0.174], ["Bi", "4e", 0, 0, 0.3635]], "relaxed_in": "r²SCAN+rVV10", "starting_structure": "a calculated one from the Materials Project"}, "ground_state": {"method": "r²SCAN+rVV10", "program": "dft", "energy_above_hull_meV_per_atom": 0, "magnetic_order": "none"}, "notes_on_the_results": {"notes": ["Spin–orbit coupling may invert these bands, which would make these masses false.", "The gap of these bands, 0.13 eV, is well under HSE06's with spin–orbit coupling, 0.45, so their edges may be other states than the real ones, or have other shapes."], "on_the_method": {"known_error": "These bands' gap is far from HSE06's, which our tests don't cover, and a light band's mass can then be off by a factor of two or more."}}, "run_times": {"this_property": ["r²SCAN+rVV10 single point with band energies, 2 runs (6 atoms, 147 k-points): 6 s (bands at 1 k-point) and 13 s (bands at 38 k-points) on 4 vCPUs.", "r²SCAN+rVV10 single point with band energies, 4 runs (6 atoms, 147 k-points): from 8 s (bands at 158 k-points) to 28 s (bands at 320 k-points) on 16 vCPUs, summing to 60 s.", "BoltzTraP2, band interpolation and Boltzmann transport (6 atoms, 3 bands, 374 irreducible k-points): 3 s on 4 vCPUs (Intel Xeon).", "Together these used 17 vCPU-minutes."]}}